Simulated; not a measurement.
{"film": "Mo", "face": "Mo(110)", "precursor": "MoCl4", "co_reactants": ["SiH4"], "about": "A calculated cycle of thermal atomic layer deposition (ALD), in growth on one face of the film itself, so it says nothing of nucleation on another material. Its values are calculated, and use a measurement only where they say so. The precursor and the process may never have been tried, and volatility wasn't calculated. * marks an adsorbed species, (g) a gas and (s) a solid. Formulas show which atoms are joined, and no multiple bonds.", "caveat": "In rev-vdW-DF2's tests of this slab with Cl, CO and an adatom, a finer k-mesh than the energies' moved an energy of adsorption by up to 0.03 eV (1.5%), a wider cell (where the site was the same) by 0.02 eV (0.8%), and more held layers by 0.02 eV (0.9%), where the percentages are of those energies' mean size.", "series": ["Thermal ALD on Mo(110) with SiH4, in which the metal's precursor changes", "Thermal ALD on Mo(110) from MoCl4, in which the co-reactant changes", "Thermal ALD from MoCl4 and SiH4, in which the film or its face changes"], "conditions": "MoCl4 at 10 Pa for 2 s, then SiH4 at 100 Pa for 10 s, each followed by 5 s in vacuum. Single MoCl4 units are in equilibrium with larger molecules, which are taken to land as such units with no barrier.", "method": {"slab": "The slab was cut from the crystal at rev-vdW-DF2's lattice (a = 3.149 Å), and is 6.7 Å thick, with its lowest 50% of atoms held.", "dft": "Plane-wave PAW DFT in our DFT code. Each adsorbed fragment and each step was calculated alone on a slab about 11 to 14 Å wide. Learned potentials proposed poses and paths, and rev-vdW-DF2 gave the structures and the adsorbates' harmonic vibrations. r²SCAN+rVV10, optB88-vdW and RPBE are single points on those. optB88-vdW is close kin to rev-vdW-DF2, so their agreement shows little. RPBE has no dispersion, and can leave a molecule unbound on those structures, which acts as a false barrier to its landing, so its kinetics means little for bulky precursors.", "network": "The steps were listed by rule: the loss of each ligand, the scissions of small fragments, chosen transfers of H and of ligands, and the ways to volatile products. A step outside that list may be faster. A metal complex or silane that any of our cycles doses is taken only in the pose in which it lands, even where a step makes it on the face. Some have a form that is lower by 0.2 to about 2 eV, so such a step can be far too slow.", "rates": "Harmonic transition-state theory, on the adsorbates' own modes less a saddle's lowest, with those under 50 cm⁻¹ raised to that, and ideal gases with their full entropy. There's no tunnelling, and equivalent paths count once. Diffusion and a molecule's landing in its adsorbed state are assumed to have no barrier. An atom joins or leaves a solid, with no barrier, as a bare adatom. On a flat face a lone one usually lies well above the solid, so the last ligand may leave more easily at a real step or island. A metal atom can also do so with one of the face's O, as at a kink, and in a further run with one halogen. Either can give etching, which may or may not be real. Where DFT's layers of a compound film's own elements, or of Al or Zn, gather into islands, atoms also pass straight between those and the solids, which can speed etching as well as growth, though a step's values are a lone adatom's. Other atoms first have to leave theirs.", "simulation": "Our own mean-field rate equations, with 15 sites a nm² and nothing fitted to measurements, ran from the clean face for up to 100 cycles. Residues can go on building up for thousands, so even a growth that isn't marked as still changing may later fall, or stop. By-products never return, one with a metal, Si or B but no C or H leaves no faster than its vapour pressure in that functional allows (where it isn't also a reactant, and the calculated solids and 100 Pa of O2 can make it up; RPBE's is often many powers of ten above the others', and can give false etching), and the face keeps its structure. In a cycle, residues stay on top and block the face, and a solid that their chemical potentials favour is only noted. The precursor was also run by itself, on the steps that all its cycles on this face share, and once more with its metal's carbides, nitrides, oxides and phosphides free to grow and one atomic layer of the film within reach. Any carbon of its own can also become graphite, with no barrier, in a third such run, and in no other. In those three its own O, and its N except on a nitride, are crowded as its other fragments are. No other solid has a surface of its own, so the model can miss the growth of an oxide that ends a real window. The cycles ended sooner only where they repeated exactly, or were very slow to integrate. Any others are marked as still changing if their deposit varied by over 5% plus 0.005 atoms a nm² in the last 30, unless they swing. A swing's mean can depend on the time steps. Si or B that nothing takes up stays adsorbed, so its dose limits itself by assumption. Bare foreign adatoms that are under 1e-20 a site name no solid, unless the face also holds islands of them, or bare carbon chains.", "crowding": "A fragment's binding weakens as in DFT's layers of it, or of one with the same two or more atoms other than H, and steeply beyond the densest, which a small cell can make too sharp for a large ligand. Any other, and NH3, is raised by the layer's spreading pressure times its van der Waals footprint, and if it's volatile by at most its binding. Any attraction in DFT's layers is left out, unless single atoms gather into islands. A gas with a calculated vapour pressure counts as volatile above 1e-4 Pa, a sharp switch that can itself start or stop the growth. Only this cycle's own layers lend their curves, so another cycle on this face may crowd the same fragment differently. A molecule that may lie on top of the layer takes almost no room, so one that evaporates slowly can pile up past a layer. A metal complex's saddle is raised as its reactants are, and any other by the mean of its two sides. There are no hydrogen bonds between unlike species, so NH3 and H2O are hindered too much. In 5678 of our rev-vdW-DF2 calculations of a fragment or a saddle in a layer of another, made after this rule was chosen, the mean rise was 0.52 eV, and 0.80 eV by this rule, whose mean error was 0.50 eV (77% of the rises' mean size). 40% of those layers were of O, CO, Cl or F, and 75% on pure metals. A full layer can jam, since a step's products need their whole size in it, which can give a false lack of growth. Growth can be very sensitive to those sizes: making one residue 7% smaller cut one cycle's a hundredfold, and giving fragments that differ only in H their own sizes, in place of one, moved some onsets by over 200 K, in several functionals alike. The model also assumes that H crowds only H, that bare metal atoms crowd only each other, that a co-reactant's own O, N, halogen, Si, B, Al or Zn species crowd only each other (but for O beside a halide or oxide precursor), and that all the rest crowd each other. In DFT's layers those groups do crowd each other. The assumption stands in for a real layer's defects and for reactions on top of it, so the groups' amounts can add up to more than a real face holds. One further run has a single group."}, "checks_against_measurements": ["This model missed our pass mark against published processes (70% of each outcome right, and temperatures within 50 K, better than guessing their median and 75% in order). So did an earlier version, whose cases guided its changes. It ran at its own doses, on flat faces, and is fitted to no case, but wasn't built blind to any. Growth counted, self-limited or not, at any temperature that the paper tried, unless one foreign solid stayed favoured. The figures are rev-vdW-DF2's. Its new cases are too few for a pass. Of 6 processes that grew the metal, it grew it in 3, but all of those are just old cases with one more dose. In 6 that grew an oxide or a nitride, it grew no metal, but nothing else either. For 7 precursors, its temperatures of decomposition were a mean 219 K from the published ones (42% of the absolute temperature; +162 K with its sign), or 120 K (23%; +40 K) if their carbon can become graphite, against 85 K for guessing their median. Many of the published ones are only upper bounds, and one is disputed. On the old cases, which are no test of the changes, it grew the metal in 19 of the 24 that did (RPBE in 4, and rev-vdW-DF2 in 2 if every adsorbate crowds every other), and wrongly in 3 of the 11 that didn't. It was off by 78 K (16%; +58 K) in 18 lowest reported temperatures of growth, against 47 K for guessing, and by 267 K (50%; +255 K) in 8 of decomposition, or 126 K (24%; +37 K) with graphite, against 86 K. Temperatures outside 50 to 650 °C count as those ends, and without graphite 9 of the 15 precursors didn't decompose below 650 °C. Most of the processes that grew the metal burn the ligands of Ru, Rh or Ir, and none confirms the model's growth from a chloride, or of a silicide or an aluminide.", "Against the tabulated enthalpies of 26 whole reactions of 12 precursors (halides, carbonyls and RuO₄), for each molecule of precursor, the mean absolute error was 1.57 eV (47% of the mean size) in rev-vdW-DF2, 1.59 (47%) in r²SCAN+rVV10, 1.94 (57%) in optB88-vdW and 1.76 (52%) in RPBE. Every one was too far uphill in every method, so the methods' spread doesn't show this error. VASP repeated three of them in all but RPBE, and was a further 0.05 to 0.36 eV uphill (2% to 13% of the error). In rev-vdW-DF2, 93 differences between them of over 0.3 eV (5.1 on average) were 15% off, and 95% had the right sign. So rev-vdW-DF2 missed our pass mark (0.5 eV and 15%). For 3 that burn two precursors' ligands, the mean absolute error was 5.53 eV (8.9% of the mean size) in rev-vdW-DF2, 4.46 (7.1%) in r²SCAN+rVV10, 5.67 (9.1%) in optB88-vdW and 4.88 (7.8%) in RPBE. So rev-vdW-DF2 missed our pass mark (the same).", "Against 15 barriers of small molecules on Ru, Rh, Ir and NiAl, derived from measurements (three are those of functionals that match molecular beams, one of them RPBE), the mean absolute error was 0.41 eV (46% of the mean size) in rev-vdW-DF2, 0.50 (55%) in r²SCAN+rVV10, 0.35 (39%) in optB88-vdW and 0.16 (18%) in RPBE. On average rev-vdW-DF2 put the 7 from the gas 0.56 eV (77%) too low, the 5 splittings on the surface 0.29 eV (31%) too low and the 3 recombinations 0.28 eV (22%) too high. In rev-vdW-DF2, 29 differences between them of over 0.2 eV (0.87 on average) were 58% off, and 86% had the right sign. So rev-vdW-DF2 missed our pass mark (0.2 eV and 25%, with differences under 50% off and 85% right in sign). RPBE met it. Trends between faces are barely tested. No measured case had a halogen, a precursor or a large ligand, or was on Mo or a silicide.", "Against 9 binding energies of H, O and small molecules on Ru, Rh and Ir, derived from measurements, the mean absolute error was 0.33 eV (29% of the mean size) in rev-vdW-DF2, 0.49 (43%) in r²SCAN+rVV10, 0.33 (29%) in optB88-vdW and 0.29 (25%) in RPBE. In rev-vdW-DF2, all of them were too strong. RPBE's error is mostly that of NH₃ and two alkanes, which it binds too weakly or not at all. In rev-vdW-DF2, 7 differences between them of over 0.2 eV (0.61 on average) were 25% off, and 100% had the right sign. So rev-vdW-DF2 missed our pass mark (0.2 eV and 25%, with differences under 50% off and 85% right in sign). Trends between faces are barely tested. No measured case had a halogen, a precursor or a large ligand, or was on Mo or a compound."], "this_network": {"fragments": 25, "steps": {"with a saddle": 21, "with no saddle on their lowest proposed path": 4, "with an estimated top": 2, "dropped, since a fragment of theirs falls apart by itself": 5, "left out for want of a value": 2}, "layers": 6, "left_out": ["MoCl* + H* → Mo* + HCl*", "SiCl* + H* → HCl* + Si*"]}, "how_steps_are_given": "Each functional's list is the reaction energy and the barrier (electronic, in eV), and log10 of the rate constant per second at 200, 300 and 400 °C. All are for the bare face, and count from reactants that lie apart, so crowding changes them. A rate is the constant times each reactant's coverage, and a landing's is for one site at its dose's pressure. The bonds and the prefactor are rev-vdW-DF2's, and the prefactor goes with the electronic barrier at 300 °C. The lists of fastest steps rank only scissions, chosen transfers and desorption, and not additions or most other reverse steps, which may be faster.", "cycle": {"simulation": "rev-vdW-DF2's at 400 °C", "outcome": "self-limited growth", "its last cycle's balance for each Mo atom, to two figures, without traces but with side reactions, which an endless supply of gas can make huge": "MoCl4(g) + 1.8 SiH4(g) → Mo(s) + 0.4 SiHCl3(g) + 0.092 SiH2Cl2(g) + 1.3 SiCl2(g) + 3.3 H2(g)", "route": "One closed route along that cycle's net flows, for one unit of Mo. Others run beside it, so its net reaction needn't be the balance.", "net": {"reaction": "MoCl4(g) + 2 SiH4(g) → Mo(s) + 2 SiCl2(g) + 4 H2(g)", "electronic energy, and free energy at 200, 300 and 400 °C with each gas at 1 bar, in eV": {"rev-vdW-DF2": [0.07, -1.86, -2.22, -2.59], "r²SCAN+rVV10": [1.0, -0.92, -1.28, -1.65], "optB88-vdW": [0.3, -1.63, -1.99, -2.36], "RPBE": [0.53, -1.4, -1.76, -2.13]}, "agreement": "The functionals agree on the sign at 300 °C, where they differ by up to 0.94 eV, or 52% of its mean size.", "by_other_methods": {"about": "Enthalpy at 298 K, partly from measurement. The gases and the solid's free atoms are in each method, in Gaussians, with rev-vdW-DF2's vibrations. The atoms condense by their elements' measured enthalpies of sublimation (CRC Handbook, 2000), and a compound forms from its elements in rev-vdW-DF2. It has no spin–orbit coupling, whose lowering of a heavy atom would put deposition further downhill. No rate or simulation uses it. Against the tabulated enthalpies of 12 reductions of gaseous halides and oxides by H₂, the mean absolute error was 0.46 eV (20% of the mean size) in ωB97M-V, 0.55 (23%) in ωB97M(2) and 0.35 (15%) in CCSD(T). So ωB97M-V missed our pass mark (0.5 eV and 15%). On the 26 reactions by which the slabs' methods were checked, the mean absolute error was 0.72 eV (21% of the mean size) in ωB97M-V, 0.85 (25%) in ωB97M(2) and 0.32 (9.4%) in CCSD(T). On the 3 that burn ligands, the mean absolute error was 1.68 eV (2.7% of the mean size) in ωB97M-V, 1.68 (2.7%) in ωB97M(2) and 0.32 (2.1%) in CCSD(T) (on the 1 that gave a value). No scored case had Rh or Ir.", "enthalpy_at_25_°C_eV": {"CCSD(T)": -0.69, "ωB97M-V": -0.88, "ωB97M(2)": -0.42}}}, "doses": [{"dose": "MoCl4", "sum": "MoCl4(g) + 2 Si* → Mo(s) + 2 SiCl2(g)", "steps": [{"step": "MoCl4(g) → MoCl4*", "rev-vdW-DF2": [-5.74, 0.0, 3.7, 3.7, 3.6], "r²SCAN+rVV10": [-5.91, 0.0, 3.7, 3.7, 3.6], "optB88-vdW": [-5.64, 0.0, 3.7, 3.7, 3.6], "RPBE": [-3.59, 0.0, 3.7, 3.7, 3.6]}, {"step": "MoCl4* → MoCl2* + 2 Cl*, with no saddle by assumption", "note": "Many starts of MoCl4* fell apart as they relaxed on the learned potential PET-MAD, so the simulation lets it split and rejoin with no saddle, beside any path that has one. DFT didn't test that.", "reaction_energy_eV": {"rev-vdW-DF2": -0.99, "r²SCAN+rVV10": -0.95, "optB88-vdW": -0.99, "RPBE": -1.17}}, {"step": "MoCl2* → MoCl* + Cl*", "rev-vdW-DF2": [0.04, 0.38, 8.8, 9.5, 10.0], "r²SCAN+rVV10": [-0.01, 0.35, 9.1, 9.8, 10.2], "optB88-vdW": [0.06, 0.4, 8.6, 9.3, 9.9], "RPBE": [0.11, 0.49, 7.7, 8.6, 9.2], "bonds_at_the_saddle": "Mo–Cl 2.88 Å", "log10_prefactor": 12.8}, {"step": "MoCl* → Mo* + Cl*", "rev-vdW-DF2": [-0.3, 0.09, 11.7, 11.9, 12.0], "r²SCAN+rVV10": [-0.32, 0.08, 11.8, 12.0, 12.1], "optB88-vdW": [-0.28, 0.09, 11.7, 11.9, 12.0], "RPBE": [-0.19, 0.14, 11.2, 11.5, 11.6], "bonds_at_the_saddle": "Mo–Cl 2.72 Å", "log10_prefactor": 12.7}, {"step": "Cl* + Si* → SiCl*", "times": "2", "rev-vdW-DF2": [0.86, 1.22, -0.1, 2.1, 3.7], "r²SCAN+rVV10": [0.9, 1.31, -1.1, 1.3, 3.0], "optB88-vdW": [0.84, 1.21, 0.0, 2.3, 3.8], "RPBE": [0.49, 1.0, 2.2, 4.1, 5.4], "bonds_at_the_saddle": "Si–Cl 2.17 Å", "log10_prefactor": 12.9}, {"step": "SiCl* + Cl* → SiCl2*", "times": "2", "note": "In DFT further bonds parted beyond its top.", "rev-vdW-DF2": [1.32, 1.33, -1.2, 1.2, 2.9], "r²SCAN+rVV10": [1.5, 1.52, -3.3, -0.5, 1.5], "optB88-vdW": [1.32, 1.32, -1.2, 1.3, 3.0], "RPBE": [1.46, 1.48, -2.9, -0.2, 1.8], "bonds_at_the_saddle": "Cl–Si 2.40 Å", "log10_prefactor": 12.9}, {"step": "SiCl2* → SiCl2(g)", "times": "2", "rev-vdW-DF2": [3.06, 3.06, -15.0, -9.5, -5.6], "r²SCAN+rVV10": [3.47, 3.47, -19.3, -13.1, -8.7], "optB88-vdW": [2.98, 2.98, -14.0, -8.7, -5.0], "RPBE": [2.12, 2.12, -4.8, -1.1, 1.5], "log10_prefactor": 17.5}, {"step": "Mo* → Mo(s)", "reaction_energy_eV": {"rev-vdW-DF2": -1.12, "r²SCAN+rVV10": -1.18, "optB88-vdW": -1.03, "RPBE": -0.99}}]}, {"dose": "SiH4", "sum": "2 SiH4(g) → 4 H2(g) + 2 Si*", "steps": [{"step": "SiH4(g) → SiH4*", "times": "2", "rev-vdW-DF2": [-2.45, 0.0, 5.2, 5.1, 5.1], "r²SCAN+rVV10": [-2.78, 0.0, 5.2, 5.1, 5.1], "optB88-vdW": [-2.26, 0.0, 5.2, 5.1, 5.1], "RPBE": [-1.83, 0.0, 5.2, 5.1, 5.1]}, {"step": "SiH4* → SiH* + 3 H*, with no saddle by assumption", "times": "2", "note": "Many starts of SiH4* fell apart as they relaxed on the learned potential PET-MAD, so the simulation lets it split and rejoin with no saddle, beside any path that has one. DFT didn't test that.", "reaction_energy_eV": {"rev-vdW-DF2": -1.16, "r²SCAN+rVV10": -1.28, "optB88-vdW": -1.14, "RPBE": -1.11}}, {"step": "SiH* → Si* + H*", "times": "2", "rev-vdW-DF2": [-0.37, 0.33, 10.1, 10.6, 11.0], "r²SCAN+rVV10": [-0.38, 0.41, 9.3, 9.9, 10.4], "optB88-vdW": [-0.34, 0.35, 9.8, 10.4, 10.8], "RPBE": [-0.27, 0.41, 9.2, 9.9, 10.4], "bonds_at_the_saddle": "Si–H 2.07 Å", "log10_prefactor": 13.5}, {"step": "2 H* → H2*, with no saddle by assumption", "times": "4", "note": "Many starts of H2* fell apart as they relaxed on the learned potential PET-MAD, so the simulation lets it split and rejoin with no saddle, beside any path that has one. DFT didn't test that.", "reaction_energy_eV": {"rev-vdW-DF2": 1.01, "r²SCAN+rVV10": 1.13, "optB88-vdW": 0.99, "RPBE": 0.95}}, {"step": "H2* → H2(g)", "times": "4", "rev-vdW-DF2": [0.4, 0.4, 10.5, 11.1, 11.6], "r²SCAN+rVV10": [0.49, 0.49, 9.5, 10.3, 10.9], "optB88-vdW": [0.35, 0.35, 11.0, 11.6, 11.9], "RPBE": [0.21, 0.21, 12.6, 12.8, 13.0], "log10_prefactor": 14.7}]}]}, "competing_reactions": {"fastest_steps_of_each_reactant_and_ligand": {"MoCl4*": [{"step": "MoCl4* → MoCl2* + 2 Cl*, with no saddle by assumption", "values": "as above"}, {"step": "MoCl4* → MoCl3* + Cl*", "rev-vdW-DF2": [0.23, 0.23, 10.5, 11.0, 11.2], "r²SCAN+rVV10": [0.25, 0.25, 10.2, 10.8, 11.1], "optB88-vdW": [0.23, 0.23, 10.4, 10.9, 11.2], "RPBE": [0.02, 0.16, 10.8, 11.0, 11.3], "bonds_at_the_saddle": "Mo–Cl 3.28 Å", "log10_prefactor": 13.0}, {"step": "MoCl4* → MoCl4(g)", "rev-vdW-DF2": [5.74, 5.74, -42.1, -31.6, -24.3], "r²SCAN+rVV10": [5.91, 5.91, -43.9, -33.1, -25.5], "optB88-vdW": [5.64, 5.64, -41.0, -30.7, -23.5], "RPBE": [3.59, 3.59, -19.2, -12.7, -8.2], "log10_prefactor": 18.9}], "SiH4*": [{"step": "SiH4* → SiH3* + H*", "note": "Its lowest proposed path had no saddle. Any further barrier is the height of a pose on that path over the lowest one.", "rev-vdW-DF2": [-0.37, 0.0, 13.0, 13.1, 13.1], "r²SCAN+rVV10": [-0.39, 0.0, 13.0, 13.1, 13.1], "optB88-vdW": [-0.36, 0.0, 13.0, 13.1, 13.1], "RPBE": [-0.36, 0.0, 13.0, 13.1, 13.1], "log10_prefactor": 13.1}, {"step": "SiH4* → SiH* + 3 H*, with no saddle by assumption", "values": "as above"}, {"step": "SiH4* → SiH4(g)", "rev-vdW-DF2": [2.45, 2.45, -10.3, -5.7, -2.6], "r²SCAN+rVV10": [2.78, 2.78, -13.8, -8.7, -5.1], "optB88-vdW": [2.26, 2.26, -8.3, -4.1, -1.2], "RPBE": [1.83, 1.83, -3.6, -0.2, 2.1], "log10_prefactor": 15.8}]}, "the_precursor_alone": {"about": "One dose and purge of the precursor on the clean face at 400 °C, in rev-vdW-DF2's simulation.", "gases_given_off_less_taken_up_per_nm2": {"MoCl4(g)": -2.7, "MoCl3(g)": 0.22}, "left_on_each_nm2": {"Cl*": 10}, "doubt": "For its gases to leave at 400 °C, the model's crowding has to weaken their binding: MoCl3's by at least 2.3 eV. On a real face they may stay, or react in another way.", "one_of_its_routes": "MoCl4(g) → Mo(s) + 4 Cl*", "steps": [{"step": "MoCl4(g) → MoCl4*", "values": "as above"}, {"step": "MoCl4* → MoCl2* + 2 Cl*, with no saddle by assumption", "values": "as above"}, {"step": "MoCl2* → MoCl* + Cl*", "values": "as above"}, {"step": "MoCl* → Mo* + Cl*", "values": "as above"}, {"step": "Mo* → Mo(s)", "values": "as above"}]}, "by_thermodynamics": {"about": "Each reactant's most favourable overall reaction by itself or with the film, whatever its rate, among the calculated solids and this network's gases, by rev-vdW-DF2's free energy at 300 °C.", "MoCl4": {"reaction": "Mo(s) + MoCl4(g) → 2 MoCl2(s)", "electronic energy, and free energy at 200, 300 and 400 °C with each gas at 1 bar, in eV": {"rev-vdW-DF2": [-2.56, -1.34, -1.11, -0.87], "r²SCAN+rVV10": [-2.52, -1.3, -1.07, -0.83], "optB88-vdW": [-2.7, -1.48, -1.25, -1.01], "RPBE": [-1.09, 0.12, 0.36, 0.59]}, "agreement": "The functionals disagree on the sign at 300 °C, where they differ by up to 1.61 eV, or 170% of its mean size."}, "SiH4": {"reaction": "3 Mo(s) + SiH4(g) → Mo3Si(s) + 2 H2(g)", "electronic energy, and free energy at 200, 300 and 400 °C with each gas at 1 bar, in eV": {"rev-vdW-DF2": [-1.44, -1.94, -2.03, -2.13], "r²SCAN+rVV10": [-1.55, -2.05, -2.14, -2.23], "optB88-vdW": [-1.19, -1.69, -1.78, -1.88], "RPBE": [-1.24, -1.74, -1.83, -1.93]}, "agreement": "The functionals agree on the sign at 300 °C, where they differ by up to 0.36 eV, or 19% of its mean size."}}, "decomposition_in_the_gas": {"method": "Single points in Gaussian bases in our DFT code, on PBE0-D3(BJ) structures, for the single steps that a search with the learned potential OrbMol-v2 found likeliest. Saddles have transition-state theory's rates, and bonds that break without one a ceiling, from rejoining at every collision. The rates are for 10 Pa of the vapour in 100 Pa of N2, and are forward ones alone, so less is lost where the products rejoin. Surfaces, chains and routes of several steps aren't counted, and can be far faster. Against 5 measured rates of silanes' and aluminium alkyls' eliminations at high pressure, the rates were off by a mean factor of 18.1 in ωB97M-V, 19.8 in PBE0-D3(BJ) and 86.0 in r²SCAN-D4. As free-energy barriers, in ωB97M-V, 8 differences between them of over 0.2 eV (0.68 on average) were 29% off, and 100% had the right sign. So ωB97M-V missed our pass mark (tenfold, with differences under 50% off and 85% right in sign). No transition metal's rate was checked, nor the slowing at low pressure. These rates aren't in the simulation.", "MoCl4": {"fastest_at_400_°C": "MoCl4 → MoCl3 + Cl", "log10 of a ceiling on the calculated channels' forward rate per second at 200, 300 and 400 °C": {"ωB97M-V": [-19.1, -13.3, -9.4], "PBE0-D3(BJ)": [-20.2, -14.2, -10.2], "r²SCAN-D4": [-22.6, -16.1, -11.7], "ωB97M(2)": [-20.0, -14.1, -10.0], "CCSD(T)": [-18.8, -13.1, -9.2]}}, "SiH4": {"fastest_at_400_°C": "SiH4 → SiH2 + H2", "doubts": ["This molecule is one of the check's. At 837 °C and high pressure, ωB97M-V's rate for single molecules is 7.4 times too slow."], "log10 of the calculated channels' forward rate per second at 200, 300 and 400 °C": {"ωB97M-V": [-13.9, -9.4, -6.3], "PBE0-D3(BJ)": [-14.8, -10.2, -6.9], "r²SCAN-D4": [-15.2, -10.5, -7.2], "ωB97M(2)": [-14.9, -10.2, -7.0], "CCSD(T)": [-14.4, -9.8, -6.7]}}}}, "simulated_growth": {"about": "Simulated every 25 °C. Growth is the metal's atoms a nm² in the last cycle, and counts from 0.15. It's unlimited, as in chemical vapour deposition, if it's over 30 or if a dose of the precursor by itself still deposits over a quarter as much after 200 to 1,900 s of it, on the shared steps, which lack any traps or routes that this cycle's add. That deposit may then still be changing, by tenfold or more. What one reactant deposits otherwise is named at about that share, and etching is a net loss of the metal. Such rates assume an endless supply of gas. Self-limited growth needn't be saturated, since the cycle may clear the residues that stop a reactant by itself. A window is where growth is self-limited, the metal's share of the deposit is within 9 at.% of the film's, the precursor doesn't go on depositing with its residues, and no foreign solid is named. One is named only if it's favoured at the end of every dose (in unlimited growth, of the precursor's), among the elements and the incomplete set of compounds, nearly all binary, that were calculated. The face also has to hold over one atom a nm² of each of its foreign elements, even if only in whole ligands, so a solid may be favoured within a window too. Of several, the one that gains most for each of its atoms is named, though another may be more stable. Where the cycles swing, and no solid passes that test in all of them, one that passes it in over half of them is named. All four functionals put every checked deposition from a halide, a carbonyl or RuO4 too far uphill, by about half of its enthalpy's mean size, so a lack of growth, or etching, may be false even where they agree.", "doubt": "MoCl3 leaves as fast as its vapour pressure in the model allows at 350 °C in rev-vdW-DF2; 350 to 400 °C in r²SCAN+rVV10; 375 to 400 °C in optB88-vdW. That rate is an upper bound, and the pressure can be several powers of ten off, so any etching, onset or end of growth there is unsure. At 150 to 175 °C in RPBE the cycles don't settle, but swing, and their mean is given. Such swings need the model's uniform layer, and may not be real. Whether rev-vdW-DF2 has a window rests on which adsorbates are assumed to crowd each other.", "rev-vdW-DF2": {"outcomes": {"50 to 100 °C": "no growth of Mo, with solid Si favoured", "125 to 250 °C": "self-limited growth, with solid MoSi2 favoured", "275 °C": "self-limited growth, with solid Mo5Si3 favoured", "300 to 375 °C": "self-limited growth, with solid Mo3Si favoured", "400 to 650 °C": "self-limited growth"}, "°C": [100, 150, 200, 250, 300, 350, 400], "Mo in a cycle": [0.027, 3.8, 3.4, 6.5, 8.0, 8.0, 8.6], "Mo from the precursor alone": [0, 0, 0.0066, 0.013, 0, 0, 0], "at_100_°C_where_the_cycles_give_no_growth": {"left_on_each_nm2": {"Si*": 17, "H*": 9.6, "MoCl4*": 3.4}, "most_limiting_step": "SiH* + Cl* + 2 H* → SiH3Cl*, in the dose and purge of SiH4. Its barrier on the bare face is 1.78 eV. Made ten times faster both ways, it raises the growth a few cycles later from 0.026 to 0.19, the most of 6 tried that pile up no residue. Over the last 20 of 200 more cycles the mean growth is 3.8 with that haste, and 0.011 without."}}, "r²SCAN+rVV10": {"outcomes": {"50 °C": "self-limited growth, with solid Si favoured", "75 to 100 °C": "no growth of Mo, with solid Si favoured", "125 to 325 °C": "self-limited growth, with solid MoSi2 favoured", "350 to 375 °C": "self-limited growth, with solid Mo5Si3 favoured", "400 to 475 °C": "self-limited growth, with solid Mo3Si favoured", "500 to 650 °C": "self-limited growth"}, "°C": [100, 150, 200, 250, 300, 350, 400], "Mo in a cycle": [0.086, 3.8, 4.0, 3.0, 4.1, 7.0, 7.5], "Mo from the precursor alone": [0, 0, 0, 0.029, 0.0061, 0, 0]}, "optB88-vdW": {"outcomes": {"50 to 75 °C": "no growth of Mo, with solid Si favoured", "100 to 225 °C": "self-limited growth, with solid MoSi2 favoured", "250 °C": "self-limited growth, with solid Mo5Si3 favoured", "275 to 325 °C": "self-limited growth, with solid Mo3Si favoured", "350 to 650 °C": "self-limited growth"}, "°C": [100, 150, 200, 250, 300, 350, 400], "Mo in a cycle": [3.7, 3.4, 3.5, 7.9, 7.8, 8.1, 9.0], "Mo from the precursor alone": [0, 0, 0.0062, 0.011, 0, 0, 0], "at_75_°C_where_the_cycles_give_no_growth": {"left_on_each_nm2": {"Si*": 17, "H*": 7.4, "MoCl4*": 3.5}, "most_limiting_step": "SiH* + Cl* + 2 H* → SiH3Cl*, in the dose and purge of SiH4. Its barrier on the bare face is 1.78 eV. Made ten times faster both ways, it raises the growth a few cycles later from 0.00099 to 0.0045, the most of 8 tried that pile up no residue. Over the last 20 of 200 more cycles the mean growth is 0.0035 with that haste, and 0.00046 without."}}, "RPBE": {"outcomes": {"50 to 100 °C": "self-limited growth, with solid MoSi2 favoured", "125 °C": "self-limited growth, with solid Si favoured", "150 to 225 °C": "self-limited growth, with solid MoSi2 favoured", "250 to 300 °C": "self-limited growth, with solid Mo3Si favoured", "325 to 450 °C": "self-limited growth", "475 to 650 °C": "etching"}, "°C": [100, 150, 200, 250, 300, 350, 400], "Mo in a cycle": [1.4, 0.57, 1.3, 7.4, 7.5, 7.6, 6.3], "Mo from the precursor alone": [0, 0, 0, 0, 0, -0.083, -1.9], "where_the_layer_swings_from_cycle_to_cycle_so_that_the_last_ones'_mean_is_given": "150 to 175 °C"}, "rev-vdW-DF2, if every adsorbate crowds every other": {"50 to 650 °C": "no growth of Mo, with solid MoSi2 favoured"}, "rev-vdW-DF2, if a metal atom can join or leave the film with one halogen, as at a kink": {"50 to 100 °C": "no growth of Mo, with solid Si favoured", "125 to 250 °C": "self-limited growth, with solid MoSi2 favoured", "275 °C": "self-limited growth, with solid Mo5Si3 favoured", "300 to 375 °C": "self-limited growth, with solid Mo3Si favoured", "400 to 650 °C": "self-limited growth"}}, "one_simulated_cycle": {"about": "Cycle 3 of rev-vdW-DF2's simulation at 400 °C, on each nm². Only the largest amounts are given.", "doses": [{"dose": "MoCl4", "gases_given_off_less_taken_up": {"SiCl2(g)": 11, "MoCl4(g)": -8.9, "MoCl3(g)": 0.31, "SiCl4(g)": 0.022}, "left_after_its_purge": {"Cl*": 9.6, "SiCl*": 5.7, "SiCl3*": 0.72}}, {"dose": "SiH4", "gases_given_off_less_taken_up": {"H2(g)": 29, "SiH4(g)": -16, "SiHCl3(g)": 3.4, "SiH2Cl2(g)": 0.79, "SiH3Cl(g)": 0.2, "SiCl2(g)": 0.022}, "left_after_its_purge": {"Si*": 18, "Cl*": 5.4}}]}, "simulated_window_up_to_400_°C": {"rev-vdW-DF2": "400 °C", "r²SCAN+rVV10": "none", "optB88-vdW": "350 to 400 °C", "RPBE": "325 to 400 °C", "agreement": "The functionals disagree on whether there is one.", "rev-vdW-DF2, if every adsorbate crowds every other": "none", "rev-vdW-DF2, if the steps whose tops weren't found have no barrier": "400 °C", "rev-vdW-DF2, if a metal atom can join or leave the film with one halogen, as at a kink": "400 °C", "caveat": "Within rev-vdW-DF2's window, a long dose of the precursor by itself favours solid MoCl2. It might go on decomposing on that solid, which the model can't show, so a real window may end far lower.", "solids_within_a_cycle": "At 400 °C rev-vdW-DF2 favours solid Si after SiH4, by 2.79 eV an atom. The model keeps such atoms on top, for another dose to remove, so a real film may be less pure, or that solid.", "self-limited growth, without the window's other conditions": {"rev-vdW-DF2": "125 to 400 °C", "r²SCAN+rVV10": "50 and 125 to 400 °C", "optB88-vdW": "100 to 400 °C", "RPBE": "50 to 400 °C"}}}